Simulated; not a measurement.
{"property": "binding energies and charge levels of a defect pair", "host": "cubic BN", "formula": "BN", "space_group": "F-43m", "defect": "Mg on a site of B next to an interstitial H", "symbol": "Mg_B–H_i", "method": "The defects' values and the gaps are calculated by DFT, and not measured. The main ones are the hybrid HSE06's, with PBE0's and r²SCAN's beside them where those were obtained. The program is the DFT code, a plane-wave PAW code, at 420 eV, with one mean-value k-point in each supercell. In every functional the cell is held at r²SCAN's lattice, and the host's sites and the distances between them are r²SCAN's. At each charge r²SCAN relaxed many starts in the small cell (sites, bonds made or broken, spins and random moves), and the best of those in the main cell. HSE06 then relaxed the best few at the charges that might be stable, with further starts where a carrier might settle on one atom. PBE0, whose gap is wider, relaxed HSE06's lowest states again. Charged cells have Kumagai and Oba's correction (Phys. Rev. B 89, 195205), by our own code, with the static permittivity. Band edges are the perfect crystal's in the same functional, a hybrid's from a coarse mesh plus r²SCAN's change to a fine one, and they aren't shifted to the measured gap. As a check of the size, r²SCAN's lowest structures were relaxed again in the large cell. There is no spin–orbit coupling, dispersion term or vibrational energy. Each run's spin is collinear and fixed. Open shells with no net spin were tried only on dangling bonds in a covalent crystal, or where some moments had turned over by themselves. Holes on separate anions were mostly tried only with parallel spins, so their net spin is undecided.", "known_error": "Against 60 measured levels of pairs, most of them in Si and none a deep one in an oxide, this method's HSE06 missed by 0.09 eV on average and by at most 0.42, so close levels or spins may be in the wrong order, and 14 of the 60 came out metastable or at or beyond a band's edge. Against 18 measured binding energies HSE06 missed by 0.21 eV on average and by at most 0.74, nearly always binding too strongly. Other functionals' values weren't checked against measurements. Levels in wide-gap oxides and nitrides are probably less sure, since they move with the share of exact exchange. The large cell moved about 95% of r²SCAN's levels and bindings by 0.09 eV or less, though it tends to move a layered host's further. Searching 61 defects again, with three times the random moves, found a lower state in HSE06 for 5 of them, by 0.2 to 0.5 eV, and at 7 of 183 stable charges.", "definitions": "The two parts are nearest neighbours of their kinds of site, and an interstitial lies beside its partner or on an atom beside it. A binding energy is the separate parts' energy less the pair's, so it's positive where they attract. At a fixed charge the parts share it in the cheapest way that their counted states allow, which may leave a hole (h⁺) or an electron (e⁻) to the crystal. At a given Fermi level each has its own stable charge, and electrons come and go at that level. A neutral defect is the lowest of its neutral state and its charged ones with their carriers given to the crystal, at the band's edge or self-trapped. Each charge has the lowest sites, shape and spin that were found for it, so a level may join states on unlike sites. Levels are thermodynamic. Stable charges, structures and unlabelled values are HSE06's. A level at or just beyond an edge is of a localised state, and may lie inside the real gap, above all where HSE06's is too narrow. Another functional's values are for the same charges, from its own valence band, and may lie outside its own gap. They're left out where no such state was obtained in it, or its lowest isn't counted. A state isn't counted if a carrier has over 30% of its weight spread on the far half of the atoms, so shallow, hydrogen-like levels are missing, and such a donor or acceptor shows as charged across the gap. Nor is one in which the host breaks down at an extreme charge, by joining its anions with more holes than the parts bring or by further atoms leaving their sites, though most that have a milder charge's shape do count, as do most pairs with v_O at +2. Such states weren't searched in full. A state's energy is its cell's less the perfect cell's, with its electrons exchanged at the valence band's top and no reservoir for its atoms. Its nearest atoms are in Å from its middle. An atom's moment is the spin in its share of the cell, which can be a neighbour's dangling bond's. A small v is a vacancy.", "notes_with_values_in_HSE06_unless_they_name_another_method": [], "band_gap_eV": {"HSE06": 5.79, "PBE0": 6.56, "r2SCAN": 5.0}, "binding_energies": {"at_fixed_charge": [{"reaction": "Mg_B(0) + H_i(+1) → Mg_B–H_i(+1)", "binding_eV": {"HSE06": 1.21, "PBE0": 1.2}}, {"reaction": "Mg_B(-1) + H_i(+1) → Mg_B–H_i(0)", "binding_eV": {"HSE06": 1.82, "PBE0": 1.81, "r2SCAN": 1.71, "r2SCAN_in_the_large_cell": 1.7}}, {"reaction": "Mg_B(-1) + H_i(-1) → Mg_B–H_i(-2)", "binding_eV": {"HSE06": 0.12, "PBE0": 0.12, "r2SCAN": 0.19, "r2SCAN_in_the_large_cell": 0.17}}], "by_fermi_level_in_HSE06": [{"fermi_level": "the valence band's top", "reaction": "Mg_B(+1) + H_i(+1) + e⁻ → Mg_B–H_i(+1)", "binding_eV": {"HSE06": 1.14}}, {"fermi_level": "mid-gap", "reaction": "Mg_B(-1) + H_i(+1) → Mg_B–H_i(0)", "binding_eV": {"HSE06": 1.82}}, {"fermi_level": "the conduction band's bottom", "reaction": "Mg_B(-1) + H_i(-1) → Mg_B–H_i(-2)", "binding_eV": {"HSE06": 0.12}}], "between_neutral_defects_in_HSE06": {"binding_eV": {"HSE06": 5.12}, "with_their_carriers_in_the_crystal": []}}, "stable_charges_in_HSE06": [1, 0, -2], "charge_transition_levels": [{"transition": "(+1/0)", "above_valence_band_eV": {"HSE06": 0.02, "PBE0": 0.35}, "below_conduction_band_in_HSE06_eV": 5.78}, {"transition": "(0/-2)", "above_valence_band_eV": {"HSE06": 4.79, "PBE0": 5.17, "r2SCAN": 4.1, "r2SCAN_in_the_large_cell": 4.11}, "below_conduction_band_in_HSE06_eV": 1.0}], "levels_of_metastable_charges_between": [{"transition": "(0/-1)", "above_valence_band_eV": {"HSE06": 5.53, "r2SCAN": 4.78}, "below_conduction_band_in_HSE06_eV": 0.27}, {"transition": "(-1/-2)", "above_valence_band_eV": {"HSE06": 4.05, "r2SCAN": 3.41}, "below_conduction_band_in_HSE06_eV": 1.74}], "parts_alone": {"Mg_B": {"stable_charges_in_HSE06": [1, 0, -1], "charge_transition_levels": [{"transition": "(+1/0)", "above_valence_band_eV": {"HSE06": 0.07, "PBE0": 0.39, "r2SCAN": -0.09, "r2SCAN_in_the_large_cell": -0.07}, "below_conduction_band_in_HSE06_eV": 5.72}, {"transition": "(0/-1)", "above_valence_band_eV": {"HSE06": 0.62, "PBE0": 0.96, "r2SCAN": 0.38, "r2SCAN_in_the_large_cell": 0.35}, "below_conduction_band_in_HSE06_eV": 5.18}]}, "H_i": {"stable_charges_in_HSE06": [1, 0, -1], "charge_transition_levels": [{"transition": "(+1/0)", "above_valence_band_eV": {"HSE06": 3.92, "PBE0": 4.31, "r2SCAN": 3.25, "r2SCAN_in_the_large_cell": 3.24}, "below_conduction_band_in_HSE06_eV": 1.87}, {"transition": "(0/-1)", "above_valence_band_eV": {"HSE06": 3.96, "PBE0": 4.35, "r2SCAN": 3.43, "r2SCAN_in_the_large_cell": 3.45}, "below_conduction_band_in_HSE06_eV": 1.83}]}}, "states": [{"method": "HSE06", "charge": 2, "stable_for_fermi_levels_eV": null, "net_spin_μB": 2, "structure": "One H lies between the sites, with 1 N at 1.00 Å. One Mg lies on a 4-fold site of B, with 4 N at 1.83 to 1.86 Å. Those two atoms are 2.82 Å apart. Its largest moments, in μB, are 0.30 on N, 0.30 on N and 0.29 on N.", "energy_eV": {"HSE06": -1776.104}, "of_which_Kumagai_Oba_correction_eV": 1.039}, {"method": "HSE06", "charge": 1, "stable_for_fermi_levels_eV": [0.0, 0.02], "net_spin_μB": 1, "structure": "One H lies between the sites, with 1 N at 0.99 Å. One Mg lies on a 4-fold site of B, with 4 N at 1.82 to 1.87 Å. Those two atoms are 2.83 Å apart. Its largest moments, in μB, are 0.38 on N and 0.10 on N.", "energy_eV": {"HSE06": -1776.519}, "of_which_Kumagai_Oba_correction_eV": 0.314, "nearest_atoms": ["H 0.81 -0.82 -0.82", "Mg -0.81 0.82 0.82", "N 0.23 -0.25 -0.25", "N 1.89 -0.04 -1.91", "N 1.89 -1.91 -0.05", "N 0.03 -1.91 -1.91", "B 1.01 0.91 -1.03", "B 1.01 -1.03 0.90", "B -0.92 -1.03 -1.03", "N -1.89 -0.20 1.89", "N -1.89 1.90 -0.20", "N 0.22 1.92 1.92", "B 2.80 -0.97 -0.97", "B 0.95 -0.97 -2.81", "B 0.95 -2.81 -0.97"], "next_state_found": {"method": "HSE06", "higher_by_eV": {"HSE06": 0.41}, "net_spin_μB": 1, "structure": "One H lies between the sites, with 1 N at 1.03 Å. One Mg lies 0.35 Å from a 4-fold site of B, with 1 H at 1.60 Å and 4 N at 1.77 to 2.04 Å. Those two atoms are 1.60 Å apart. Its largest moments, in μB, are 0.49 on N."}}, {"method": "HSE06", "charge": 0, "stable_for_fermi_levels_eV": [0.02, 4.79], "net_spin_μB": 0, "structure": "One H lies between the sites, with 1 N at 0.99 Å. One Mg lies on a 4-fold site of B, with 4 N at 1.82 to 1.84 Å. Those two atoms are 2.83 Å apart.", "energy_eV": {"HSE06": -1776.503}, "of_which_Kumagai_Oba_correction_eV": 0, "nearest_atoms": ["H 0.82 -0.82 -0.82", "Mg -0.82 0.82 0.82", "N 0.24 -0.25 -0.25", "N 1.90 -1.91 -0.04", "N 1.90 -0.04 -1.91", "N 0.04 -1.91 -1.91", "B 1.02 -1.02 0.91", "B 1.02 0.91 -1.02", "B -0.91 -1.02 -1.02", "N 0.21 1.89 1.88", "N -1.89 1.88 -0.21", "N -1.89 -0.21 1.88", "B 2.81 -0.96 -0.97", "B 0.96 -2.81 -0.97", "B 0.96 -0.97 -2.81"], "next_state_found": {"method": "HSE06", "higher_by_eV": {"HSE06": 0.4}, "net_spin_μB": 0, "structure": "One H lies between the sites, with 1 N at 1.03 Å. One Mg lies 0.32 Å from a 4-fold site of B, with 1 H at 1.58 Å and 4 N at 1.76 to 2.04 Å. Those two atoms are 1.58 Å apart."}}, {"method": "HSE06", "charge": -1, "stable_for_fermi_levels_eV": null, "net_spin_μB": 1, "structure": "One Mg lies on a 4-fold site of B, with 1 H at 1.67 Å and 4 N at 1.80 to 1.85 Å. One H lies between the sites, with 3 B at 1.61 Å, 1 Mg at 1.67 Å and 3 N at 1.83 Å. Those two atoms are 1.67 Å apart. Its largest moments, in μB, are 0.51 on H.", "energy_eV": {"HSE06": -1770.975}, "of_which_Kumagai_Oba_correction_eV": 0.169}, {"method": "HSE06", "charge": -2, "stable_for_fermi_levels_eV": [4.79, 5.79], "net_spin_μB": 0, "structure": "One Mg lies on a 4-fold site of B, with 1 H at 1.58 Å, 4 N at 1.81 to 1.85 Å and 1 B at 2.26 Å. One H lies between the sites, with 1 B at 1.16 Å. Those two atoms are 1.58 Å apart. Of the host's other atoms, these have drawn apart: N–B from 1.56 to 2.09 Å.", "energy_eV": {"HSE06": -1766.922}, "of_which_Kumagai_Oba_correction_eV": 0.831, "nearest_atoms": ["Mg -0.45 -0.46 0.46", "H 0.45 0.46 -0.46", "B -0.23 1.13 -1.13", "B 1.41 1.41 0.49", "B 1.41 -0.49 -1.41", "N -1.50 -1.50 1.50", "N -1.54 0.59 -0.59", "N 0.63 -1.52 -0.62", "N 0.63 0.62 1.52", "N 0.51 0.43 -2.34", "N 0.51 2.34 -0.43", "N 2.33 0.47 -0.47"]}], "search": {"charges_tried": [-4, -3, -2, -1, 0, 1, 2, 3, 4], "r2SCAN_relaxations_in_the_small_cell": 566, "r2SCAN_relaxations_in_the_main_cell": 35, "HSE06_relaxations": 12}, "host_crystal": {"lattice": "relaxed in r²SCAN", "primitive_cell_Å": ["1.8048 -1.8048 0.0000", "-1.8048 0.0000 -1.8048", "1.8048 1.8048 0.0000"], "atoms_Å": ["B 0.0000 0.0000 0.0000", "N 0.9024 -0.9024 -0.9024"], "static_permittivity_in_r2SCAN_xx_yy_zz": [6.9, 6.9, 6.9], "supercells": {"small": {"atoms": 96, "nearest_image_Å": 8.8}, "main": {"atoms": 216, "nearest_image_Å": 10.8, "matrix": [[-3, 0, 3], [-3, 0, -3], [-3, -6, -3]], "k_point": [0.23, -0.23, -0.25]}, "large": {"atoms": 512, "nearest_image_Å": 14.4}}}, "run_times": ["search of many r²SCAN relaxations, four at a time, in the small cell, 13 runs (96 to 97 atoms): 325 to 1,264 s each on 16 vCPUs (AMD EPYC).", "r²SCAN relaxation, in the main cell, 36 runs: 24 to 131 s each on 8 vCPUs (AMD EPYC, Intel Xeon).", "HSE06 band edges, in the primitive cell (2 atoms): 5 s on 32 vCPUs (AMD EPYC).", "r²SCAN band edges, in the primitive cell, 2 runs (2 atoms): 6 to 28 s each on 32 vCPUs (AMD EPYC).", "HSE06 relaxation, in the main cell, 13 runs: 4 to 14 s each on one H100.", "r²SCAN relaxation, in the large cell, 4 runs: 4 to 9 s each on one H100.", "PBE0 relaxation, in the main cell, 4 runs: 4 to 11 s each on one H100.", "PBE0 band edges, in the primitive cell (2 atoms): 5 s on 32 vCPUs (AMD EPYC)."]}